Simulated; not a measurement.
{"material": "amorphous Si₆₉Mg₃₁ oxide", "nominal_atomic_percent": {"Mg": 11.52, "O": 62.83, "Si": 25.65}, "how_its_cells_were_made": "The learned potential PET-MAD-S 1.6 cooled 6 melts of about 101 atoms (starting temperature 3600 to 4200 K) at 79 to 93 K/ps, with its pressure corrected to DFT's, to 45% of their starting temperature, and then to 300 K in a few ps. VASP, in r²SCAN+rVV10 without spin, then relaxed each glass's atoms and volume at 0 K. Springs kept the hot anions from pairing. So fast a quench leaves more disorder than a real glass has, and the composition may really crystallise or unmix.", "cell": "Number 6 of 6. One cell's values scatter about the glass's.", "atoms_in_the_cell": {"Mg": 12, "O": 64, "Si": 26}, "structure": {"method": "A learned potential's quench, last relaxed in r²SCAN+rVV10 by our DFT code.", "cubic_cell_side_angstrom": 11.177, "positions_angstrom": {"Mg": [[10.81, 9.45, 4.56], [2.88, 0.53, 9.78], [5.42, 10.33, 8.44], [7.56, 4.86, 6.9], [3.72, 8.78, 0.29], [10.99, 3.62, 7.21], [10.49, 3.44, 3.71], [9.56, 0.8, 3.91], [1.41, 4.9, 5.06], [5.02, 8.76, 2.65], [3.33, 3.15, 11.08], [6.12, 8.2, 5.53]], "O": [[6.7, 4.42, 8.83], [10.89, 1.78, 2.74], [10.75, 10.0, 7.68], [7.63, 9.75, 1.81], [10.91, 9.12, 10.19], [9.39, 0.72, 8.89], [2.65, 2.45, 9.31], [2.35, 4.11, 1.14], [11.11, 4.96, 0.6], [4.66, 5.3, 2.57], [1.22, 7.27, 6.25], [3.69, 11.15, 8.04], [11.11, 0.2, 5.02], [8.97, 3.81, 7.9], [7.14, 5.79, 1.78], [4.45, 8.88, 9.55], [5.07, 7.31, 4.2], [2.25, 0.96, 6.03], [10.36, 2.42, 0.18], [1.79, 4.18, 7.41], [3.92, 4.57, 9.26], [4.25, 4.96, 5.22], [5.45, 4.93, 0.03], [7.53, 6.55, 5.88], [4.25, 3.19, 7.2], [1.55, 6.65, 1.62], [9.91, 7.58, 5.39], [4.54, 11.11, 5.5], [0.75, 0.27, 9.51], [3.59, 7.26, 7.48], [10.76, 5.28, 6.19], [0.05, 1.52, 7.3], [2.63, 9.49, 6.26], [6.49, 3.5, 5.8], [7.81, 10.94, 10.68], [10.41, 7.4, 8.0], [4.31, 0.62, 2.89], [9.11, 3.93, 1.89], [3.93, 1.3, 0.24], [8.89, 4.48, 10.47], [9.03, 10.15, 4.05], [5.74, 8.69, 7.35], [11.1, 11.09, 0.8], [6.56, 1.23, 4.36], [8.85, 2.51, 4.67], [8.85, 5.39, 3.91], [6.93, 3.66, 3.29], [5.62, 6.59, 9.0], [8.12, 7.79, 3.54], [6.35, 1.0, 1.34], [0.66, 4.7, 3.19], [6.35, 9.56, 4.06], [6.82, 0.34, 8.28], [8.85, 0.83, 1.74], [1.56, 8.51, 8.49], [4.91, 10.08, 1.07], [0.5, 2.91, 5.29], [4.34, 2.44, 4.67], [7.68, 2.27, 9.89], [2.6, 6.41, 3.98], [3.12, 8.54, 2.35], [5.17, 7.42, 1.03], [2.23, 10.06, 10.96], [0.73, 8.34, 3.57]], "Si": [[3.02, 3.57, 8.23], [4.94, 0.96, 4.32], [4.19, 6.02, 3.95], [8.61, 6.81, 4.7], [4.79, 3.53, 5.74], [10.8, 0.33, 8.32], [7.27, 2.68, 4.53], [7.85, 0.73, 9.38], [2.3, 8.14, 7.1], [7.95, 4.75, 2.67], [1.94, 7.61, 2.88], [4.83, 7.85, 8.39], [3.27, 10.98, 6.5], [5.4, 5.13, 9.6], [1.2, 5.05, 1.68], [0.72, 1.37, 5.76], [4.79, 0.46, 1.32], [10.85, 6.83, 6.52], [7.79, 9.39, 3.39], [10.39, 1.26, 1.32], [9.9, 3.97, 0.45], [0.69, 10.33, 10.78], [5.56, 5.93, 1.35], [7.6, 0.02, 1.08], [8.14, 3.68, 9.29], [11.14, 8.71, 8.64]]}}, "density": {"method": "The volume that VASP's r²SCAN+rVV10 gave after the learned potential's quench.", "known_error": "It was 4% from the measured density (root mean square) in 45 oxide glasses and dense films.", "g_per_cm3": 2.43}, "thermal_conductivity": {"method": "Calculated by the harmonic theory of Allen and Feldman, in r²SCAN+rVV10 without spin, by our plane-wave PAW DFT code. That relaxed the cell's atoms again at its volume, to 0.003 eV/Å, and found its force constants by perturbation theory, at 500 eV and Γ. They were interpolated to 4×4×4 wavevectors, with the long-ranged forces of the Born charges. A mode's diffusivity sums its couplings to the others by the heat flux, and we gave that sum's delta function a Gaussian's standard deviation of 1.4 meV, which is four spacings of the lower half of the modes. The modes have Bose–Einstein statistics, and the structure is frozen at every temperature. Anharmonicity, the long free paths of sound waves, any electrons' heat and a film's interfaces are left out.", "known_error": "It usually reads low, and it failed its check on films. For about 55 bulk oxide glasses at room temperature, it gave a median 0.8 of the measured value, and 0.65 to 1.1 for eight in ten. About a quarter of those were measured as diffusivities, which we multiplied by our own heat capacities. For 19 oxide and nitride films the median was 0.8 too, but that range was 0.5 to 1.6, and it predicted the changes between one laboratory's films no better than assuming none. In–Zn and In–Ga–Zn oxides read 0.45 to 0.75, and no oxide of Hf or Zr could be checked. Other temperatures are nearly unchecked, and the cold values can be much lower still, as Si₃N₄'s was at 100 K.", "at_300_k_w_per_m_k": 0.95, "along_x_y_and_z_at_300_k_w_per_m_k": [0.977, 0.93, 0.942], "by_temperature_w_per_m_k": {"100 K": 0.479, "150 K": 0.666, "200 K": 0.793, "250 K": 0.883, "300 K": 0.95, "400 K": 1.04, "500 K": 1.1, "600 K": 1.13}}, "dielectric_response": {"method": "Perturbation theory in r²SCAN+rVV10 by our DFT code, on a shifted 2×2×2 mesh, with the ions' part from the harmonic modes at Γ. One soft mode can dominate that part in a cell.", "known_error": "These weren't themselves checked against measurements. In 356 oxide cells both constants were a median 2% above those of a method in VASP, whose static constant erred by about 25% against measured oxides. That one was 1.6 to 1.8 times too high for five of nine films with much La or Zr, and only 0.4 to 0.6 of the four highest measured constants, those of Nb₂O₅, SrTa₂O₆, LaLuO₃ and a bismuth borate.", "electronic_dielectric_constant": 2.31, "static_dielectric_constant": 5.2, "mean_born_charges_e": {"Mg": 2.03, "O": -1.63, "Si": 3.08}}, "run_times": ["r²SCAN+rVV10 relaxation, perturbation theory with a field and Allen–Feldman sums in our DFT code (102 atoms): 543 s on 16 vCPUs (AMD EPYC)."]}